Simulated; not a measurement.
{"formula": "ZrMo", "space_group": "P4/nmm", "property": "optical response and colour of a metal", "method": {"name": "r²SCAN", "program": "dft", "known_error": "In our tests on 21 metals, its reflectance near 633 nm missed the measured one by 4 percentage points in the median, but by 19 to 28 in copper, TiN and AuAl₂, and in an earlier test by 38 in VN."}, "notes": ["The spectrum is that of independent particles, without local fields or spin–orbit coupling. The free electrons' damping isn't calculated, but taken as 0.1 eV. The transitions between bands are smeared by 0.1 eV, and their lifetimes, which would smooth peaks and dips, are left out.", "A reflectance is a flat surface's at normal incidence, and the colour is that of its mirror reflection in daylight. They and ε are means over polarisations. The film is free-standing and has that mean ε, and the sunlight is AM1.5G. The sphere is far smaller than the wavelength, and a value for a range is a mean over photon energy.", "The lowest plasmon is taken as the first energy at which ε₁ rises through zero with an ε₂ under 2, or under 5 if that zero is sharp. The strongest peak of energy loss can lie far higher. Over 8 eV ε₁ often grazes zero, so the plasmon can be many eV wide, and another zero could have counted. Its energy hasn't been tested against measurement."], "structure": {"origin_choice": 2, "cell": {"a": 3.218, "c": 7.329}, "sites": [["Zr", "2c", 0.25, 0.25, 0.1501], ["Mo", "2c", 0.25, 0.25, 0.5959]], "relaxed_in": "r²SCAN", "starting_structure": "a calculated one from the Alexandria database"}, "values": {"unscreened_plasma_energy_of_free_electrons_eV": 5.23, "least_unscreened_plasma_energy_over_polarisations_eV": 4.4, "polarisation_of_plasmon_and_onset": "across c", "lowest_plasmon_eV": 12.64, "interband_onset_eV": null, "reflectance_percent": {"450 nm": 56, "550 nm": 60, "633 nm": 60, "650 nm": 59}, "permittivity_at_633_nm": {"ε1": 0.71, "ε2": 30}, "interband_ε2": {"0.5 eV": 97, "0.75 eV": 61, "1 eV": 38, "1.25 eV": 37, "1.5 eV": 34, "2 eV": 30, "3 eV": 20, "5 eV": 11}, "colour_CIELAB": {"L*": 82, "a*": -1, "b*": 3, "C*": 3}, "sunlight_absorbed_by_an_opaque_piece_percent": 36, "daylight_through_a_10_nm_film_percent": 15, "width_of_hyperbolic_range_eV": 0.0, "absorption_of_a_small_sphere_in_water_um2_per_um3": {"400 to 700 nm": 11, "700 to 1350 nm": 4.1}, "mean_interband_ε2_from_800_to_2500_nm": 49}, "ground_state": {"method": "r²SCAN", "program": "dft", "energy_above_hull_meV_per_atom": 111, "magnetic_order": "none"}, "notes_on_the_results": {"notes": ["The free electrons' plasma energy is 5.23 eV (5.6 across c and 4.4 along c). The plasmon is given for light polarised across c, where the crystal conducts best. That polarisation's ε₁ first rises through zero at 1.78 eV, but with an ε₂ of 28 that is too damped to count as a plasmon. The lowest zero that is sharp, or has little loss, is the plasmon at 12.64 eV.", "For light polarised across c, the ε₂ of the transitions between bands is already over 1 at 0.3 eV, the lowest energy that is looked at, so no onset is given. A clear window, in which it stays under 1 just above the plasmon, is looked for only where the plasmon lies under 5 eV.", "At 633 nm, by axis, ε is 1.2 + 32i across c and −0.21 + 27i along c.", "The absorption of a small sphere of it in water has no strong, clear peak between 0.5 and 5 eV, but rises to 37 μm² per μm³ by 5 eV. The sphere's plasmon needs ε₁ near −3.5 and a small ε₂.", "From 2.90 eV to 3.98 eV, ε₁ is negative for one polarisation and positive for another, and that is the widest of several such stretches. But to count as hyperbolic it has to be larger in size than ε₂ in both, and no such range is 0.05 eV wide. Within that stretch it comes nearest at 3.84 eV, where ε is −2.0 + 20i across c and 1.6 + 20i along c."]}, "run_times": {"this_property": ["r²SCAN single point with independent-particle optics (4 atoms, 768 k-points, 192-point k-mesh for the optics, 71 bands, k·p interpolation between the k-points): 35 s on 4 vCPUs (Intel Xeon)."]}}